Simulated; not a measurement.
{"formula": "ZnNiPdF6", "space_group": "P-31c", "property": "refractive index and optical absorption", "method": {"name": "r²SCAN+U by independent particles, moved to HSE06's gap, without excitons, local fields, phonons or spin–orbit coupling", "program": "dft", "known_error": "We have no test on magnets, and in our tests on 54 other crystals with direct gaps over 1.2 eV, it missed the refractive index measured below the gap by 3% on average."}, "notes": ["In a magnet one shift for all transitions is crude, and those within an ion's own shell, which colour many such crystals, are missing.", "The onsets share the error of HSE06's gap. In our tests on 44 magnetic insulators of 3d metals, HSE06 missed the measured gap, mostly an edge of absorption, by 0.7 eV on average, and was usually too wide.", "The remaining notes are on the crystal's structure and ground state.", "r²SCAN+U can choose the wrong magnetic order, or give one to a crystal that really has none."], "caution": "The crystal's structure or ground state is in some doubt; see the notes after the results.", "structure": {"cell": {"a": 5.217, "c": 9.224}, "sites": [["Zn", "2c", "1/3", "2/3", 0.25], ["Ni", "2d", "2/3", "1/3", 0.25], ["Pd", "2b", 0, 0, 0], ["F", "12i", 0.004, 0.3498, 0.6336]], "relaxed_in": "r²SCAN+U (U = 2.4 eV on Ni)", "starting_structure": "a calculated one from the Alexandria database"}, "values": {"refractive_index_at_long_wavelengths": 1.63, "electronic_permittivity": 2.64, "refractive_index_at_589_nm": 1.65, "refractive_index_at_589_nm_by_polarisation": {"across c": 1.65, "along c": 1.64}, "birefringence_at_long_wavelengths": 0.015, "birefringence_at_589_nm": 0.015, "abbe_number": 36, "onset_of_direct_absorption_at_1_per_μm_eV": 4.29, "onset_above_band_gap_eV": 0.6, "onset_of_direct_absorption_at_10_per_μm_eV": 5.23, "direct_absorption_at_589_nm_per_μm": 0, "efficiency_of_an_ideal_solar_cell_0.5_μm_thick_by_direct_absorption_percent": 0.0}, "ground_state": {"method": "r²SCAN+U", "program": "dft", "energy_above_hull_meV_per_atom": 18, "magnetic_order": "ferrimagnetic"}, "notes_on_the_results": {"notes": ["Every transition is moved up by 1.76 eV, which makes the least direct gap 4.21 eV, as in HSE06. The band gap in HSE06 is 3.69 eV, and without a phonon or the flip of a spin nothing is absorbed between the two.", "The transition across r²SCAN+U's least direct gap, at M, is forbidden or nearly so: its Kane energy 2|p|²/m is under 0.01 eV. No transition at that point up to 3.0 eV higher has a mean Kane energy of 1 eV.", "The polarisations' onsets lie close together: their spread, from where one reaches 1 per μm to where all do, is 0.03 eV.", "Up to 11 eV, the mean ε₂, smoothed by 0.1 eV, has peaks of 0.45 at 4.5 eV, 1.6 at 5.4 eV, 1.6 at 7.8 eV and 1.7 at 10.1 eV.", "The remaining notes are on the crystal's structure and ground state.", "The crystal has moments on Pd, which has no U, and in our tests on such compounds the gap in r²SCAN+U was typically a third of HSE06's."]}, "run_times": {"this_property": ["HSE06 single point with band energies (18 atoms, 48 k-points, bands at 4 k-points, spin-polarised): 61 s on 16 vCPUs (AMD EPYC).", "r²SCAN+U single point with independent-particle optics (18 atoms, 196 k-points, 160 bands, k·p interpolation between the k-points, spin-polarised): 43 s on 16 vCPUs (AMD EPYC).", "r²SCAN+U single point with independent-particle optics (18 atoms, 196 k-points, 1 k-point for the optics, 45 empty bands, spin-polarised): 23 s on 16 vCPUs (AMD EPYC).", "Together these used 34 vCPU-minutes."]}}